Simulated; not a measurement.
{"formula": "Tl4MnBr6", "space_group": "P4/mnc", "property": "relaxed structure and formation energy", "method": {"name": "r²SCAN+U+rVV10 (U = 1.7 eV on Mn)", "program": "our DFT code", "known_error": "On oxides and halides with a U in our tests, it missed measured formation enthalpies by 0.03 eV per atom and volumes by 2% on average. Its competing phases and elements may have used any of our builds. Put on one zero, their energies agreed within 0.13 meV per atom in nine of ten, but about one magnetic run in fifty ended in another state."}, "notes": ["A learned potential took the relaxation's first steps, and DFT finished it. No distortion of lower symmetry was looked for, except any that an order of spins or orbitals brings, so the crystal may be unstable against one.", "The values with spin–orbit coupling rest on a further run, with no atom moved and the spins started along c. All the others leave it out. In our tests on six compounds, our DFT code and VASP differed by 0.01 eV per atom on average in the coupling's effect on the formation energy.", "The hull is built from a list of measured and predicted phases of these elements, in the same method. Most of those were relaxed by a learned potential and then loosely by DFT, which in a few left the potential's cell as it was.", "The energies of the metals with a U, and of O₂, F₂ and Cl₂, each have a shift that is fitted to measured formation enthalpies.", "A label such as Br1 counts that element's sites, in the structure's order.", "The formation energy is relative to hcp Tl, Mn's fitted energy and solid Br₂.", "Our list of phases has no other structure of this formula, so none was compared.", "In our tests on five chlorides and bromides, the gap in r²SCAN with a U was up to 1.5 eV too narrow.", "With spin–orbit coupling a gap in r²SCAN+U+rVV10 is usually too narrow, so it needn't be nearer the real one than the gap without.", "r²SCAN+U+rVV10 can choose the wrong magnetic order, or give one to a crystal that really has none."], "values": {"formation_energy_eV_per_atom": -1.046, "energy_above_hull_meV_per_atom": 2, "band_gap_eV": 2.73, "gap_is_direct": false, "least_direct_gap_eV": 2.77, "density_g_per_cm3": 6.64, "volume_Å3_per_atom": 30.75, "magnetic_order": "antiferromagnetic", "kind_of_order_is_decided_in_this_method": true, "net_moment_μB_per_formula_unit": 0.0, "formation_energy_with_spin_orbit_eV_per_atom": -0.983, "band_gap_with_spin_orbit_eV": 2.48, "dimensions_of_bonding": 3, "is_polar": false, "nearest_neighbours_Å": {"Mn–Br": 2.63, "Tl–Br": 3.23}, "neighbours": {"Tl": "8 Br at 3.23 to 3.79 Å and 1 Tl at 3.52 Å", "Mn": "6 Br (2 at 2.63 and 4 at 2.78 Å) [MnBr₆ octahedron]", "Br1": "1 Mn at 2.63 Å and 4 Tl at 3.29 Å", "Br2": "1 Mn at 2.78 Å and 6 Tl (2 at 3.23, 2 at 3.39 and 2 at 3.79 Å)"}, "lowest_mixture_of_other_formulas": [{"formula": "TlBr", "space_group": "Pm-3m", "share_of_atoms": 0.545, "formation_energy_eV_per_atom": -0.954, "structure_is_from": "the Materials Project"}, {"formula": "TlMnBr3", "space_group": "Pnma", "share_of_atoms": 0.455, "formation_energy_eV_per_atom": -1.159, "structure_is_by_analogy": true}], "energy_above_that_mixture_meV_per_atom": 2}, "structure": {"cell": {"a": 8.547, "c": 9.262}, "sites": [["Tl", "8g", 0.1458, 0.6458, 0.25], ["Mn", "2a", 0, 0, 0], ["Br", "4e", 0, 0, 0.2842], ["Br", "8h", 0.1377, 0.2951, 0]], "relaxed_in": "r²SCAN+U+rVV10 (U = 1.7 eV on Mn)", "before_relaxation": {"source": "a calculated one from the Alexandria database", "space_group": "P4/mnc", "cell": {"a": 8.851, "c": 9.485}, "sites": [["Tl", "8g", 0.1555, 0.6555, 0.25], ["Mn", "2a", 0, 0, 0], ["Br", "4e", 0, 0, 0.2779], ["Br", "8h", 0.126, 0.2882, 0]]}}, "notes_on_the_results": {"notes": ["Through its 8 Br, Tl shares faces with 7 Tl and 2 Mn, edges with 2 Tl, and corners with 10 Tl and 2 Mn. Through its 6 Br, Mn shares faces with 8 Tl, and corners with 8 Tl.", "The relaxed crystal is itself among the listed phases, one from Alexandria.", "The spins lie 7.6 Å or more apart and hardly couple, so they would be paramagnetic at all but the lowest temperatures.", "Occupations of the d shells' natural orbitals, out of 1 for each spin, with U = 1.7 eV on Mn: Mn, majority 1.00 × 5 and minority 0.11, 0.08, 0.02 × 3.", "The band gap is indirect, from a point near k = (0.3, 0.13, 0.5) to Γ. The least direct gap lies at Γ. Here k is in the reciprocal axes of the conventional cell."]}, "run_times": {"relaxation_and_ground_state": ["The learned potential PET-OMat, first guess at the structure, which DFT may not use (22 atoms): 7 s on 4 vCPUs (AMD EPYC).", "Our DFT code, r²SCAN+U+rVV10 single point, 4 runs (spin-polarised): from 8 s (22 atoms, 3×3×3 k-mesh) to 17 s (44 atoms, 8 k-points, light settings) on 16 vCPUs, summing to 44 s.", "Our DFT code, r²SCAN+U+rVV10 single point (22 atoms, 16 k-points, spin-polarised, light settings): 23 s on 4 vCPUs (Intel Xeon).", "Our DFT code, r²SCAN+U+rVV10 relaxation, 3 runs (22 atoms, spin-polarised): from 22 s (3×3×3 k-mesh, 6 steps) to 27 s (54 k-points, 2 steps) on 16 vCPUs (Intel Xeon), summing to 71 s.", "Our DFT code, r²SCAN+U+rVV10 single point with band energies, 4 runs (22 atoms, spin-polarised): from 8 s (3×3×3 k-mesh, bands at 14 k-points) to 60 s (54 k-points, bands at 49 k-points) on 16 vCPUs, summing to 2.1 min.", "Our DFT code, r²SCAN+U+rVV10+SOC single point with band energies, 2 runs (22 atoms, 3×3×3 k-mesh): 46 s (with a search for the band edges over many further k-points) and 50 s (bands at 14 k-points) on 16 vCPUs (Intel Xeon).", "Together these used 92 vCPU-minutes."]}}